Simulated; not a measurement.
{"material": "amorphous Si₁O₀.₈N₀.₈ on Si", "family": "amorphous insulators on silicon, germanium and other cubic channels", "design": {"channel": "Si", "host": "Si", "guest": null, "share": 0.5, "nitrogen": 0.5}, "what": "one periodic stack of amorphous Si₁O₀.₈N₀.₈ and Si(001), with two interfaces", "formula": "N50O49Si142", "method": "A stack is periodic, with two abrupt interfaces on Si(001), and has no native oxide, interlayer, hydrogen or fixed charge. The insulator has just enough extra anions to take the electrons of the faces' cut bonds. The insulator was melted and quenched between the faces by the learned potential PET-MAD, with every mass set to 25 u, under restraints that keep the channel whole, its back bonds free of anions, the anions apart and the film unpolarised. Then r²SCAN relaxed it for up to about eight steps at one k-point, with the channel's inner planes held, and lined up the two sides by the potentials at their atoms. The insulator's edges are medians over 5 cells of the glass alone, which PET-MAD quenched and r²SCAN relaxed. They are from PBE0 with 1/ε∞ of exact exchange, in one snapshot of PET-MAD's zero-point and 300 K vibrations. The channel's edges are HSE06's at r²SCAN's lattice, with the valence edge raised as spin–orbit coupling raises r²SCAN's. The code is our DFT code, but for the channel's lattice and spin–orbit shift and the glass's ε∞, which are VASP's.", "check_against_measurements": {"summary": "This method failed its check, against internal photoemission from one group on 12 channels and photoemission from seven groups on silicon. Between channels, a change in the insulator's conduction edge over the channel's valence edge was 0.68 eV off (root mean square), where 0.5 was allowed and predicting no change gives 0.70. A change of insulator was 0.69 eV off for electrons, against 0.64, and 0.87 for holes, against 0.92. Without silica, both were about twice as far off as predicting no change. Against internal photoemission, the conduction edges of insulators other than silica lay 0.5 eV too low on silicon, on average, and 0.5 eV too high on germanium. Barriers for holes were 0.7 eV too high on average, and Al₂O₃'s and HfO₂'s on silicon 0.9 to 2.3 eV too high. Nine of the alloy channels weren't compared, SiGe among them. The channel's gap, which the barrier for electrons subtracts, is unchecked, as are the density, the permittivity and the bonds.", "properties": {}}, "caveats": ["The potential feels no long-range field, and it sets where the ions near the interface end up, and so the interface's dipole. Melting eight pairs again in r²SCAN moved their mean barriers by up to 0.7 eV, and the standard errors leave that out.", "A stack has a gap if r²SCAN gives it over 0.3 eV at its one k-point. The others are averaged in, and the mean is unsound if they are the majority.", "By our own rule, a cell is partly crystallised if its cations' strongest Bragg peak is over half a perfect crystal's. Glassy ones have 0.15 to 0.4 of it, and some lie between.", "The hybrid's gaps of these glasses can miss those of real films by about 2 eV either way. Silica's is 9.9 eV against a measured 8.9 (Afanas'ev and Stesmans, 2000)."], "against_photoemission": "This very pair wasn't compared. In the check's SiO₂ on Si, the insulator's conduction edge over the channel's valence edge is 0.11 eV below the median of 3 series of measurements (whose values span 0.2 eV), and the barrier for holes is 1.13 eV above the median of 5 series of measurements (whose values span 0.5 eV). Nitrogen moves the valence edge, and this design may miss by another amount.", "this_stack": {"electron_barrier_ev": null, "hole_barrier_ev": null, "r2scan_gap_at_one_k_point_ev": 0.042}, "mean_of_all_stacks": {"electron_barrier_ev": null, "hole_barrier_ev": null, "percent_with_a_gap": 20.0}, "partly_crystallised": false, "strongest_bragg_peak_of_the_cations": 0.253, "mean_atom_of_the_channel_faces": {"bonds_to_insulator_anions": 1.812, "bonds_to_insulator_cations": 0.312, "bonds_along_the_face": 0.0, "share_with_under_four_bonds": 0.062}, "largest_force_left_ev_angstrom": 0.067, "quench_ps": 13.8, "structure_from_learned_potential": {"lattice_angstrom": [[10.88, 0.0, 0.0], [0.0, 10.88, 0.0], [0.0, 0.0, 32.664]], "sites_fractional": [["Si", 0.0241, 0.0136, 0.4134], ["Si", 0.2207, 0.232, 0.4307], ["Si", 0.9428, 0.4553, 0.4228], ["Si", 0.2191, 0.7373, 0.4184], ["Si", 0.5237, 0.0407, 0.4242], ["Si", 0.735, 0.2427, 0.4115], ["Si", 0.5208, 0.5328, 0.407], ["Si", 0.7213, 0.7634, 0.4072], ["Si", 0.1145, 0.3697, 0.3814], ["Si", 0.3721, 0.1356, 0.3809], ["Si", 0.1296, 0.8746, 0.3717], ["Si", 0.3539, 0.6223, 0.3732], ["Si", 0.6238, 0.3782, 0.37], ["Si", 0.8728, 0.1197, 0.3739], ["Si", 0.6026, 0.8957, 0.3693], ["Si", 0.8721, 0.625, 0.3783], ["Si", 0.9993, 0.2486, 0.3343], ["Si", 0.2577, 0.0056, 0.3344], ["Si", 0.9991, 0.7463, 0.334], ["Si", 0.2374, 0.4899, 0.3342], ["Si", 0.4945, 0.2484, 0.3337], ["Si", 0.7486, 0.0004, 0.3314], ["Si", 0.4888, 0.7489, 0.3329], ["Si", 0.7537, 0.5044, 0.3322], ["Si", 0.125, 0.125, 0.2914], ["Si", 0.375, 0.375, 0.2914], ["Si", 0.125, 0.625, 0.2914], ["Si", 0.375, 0.875, 0.2914], ["Si", 0.625, 0.125, 0.2914], ["Si", 0.875, 0.375, 0.2914], ["Si", 0.625, 0.625, 0.2914], ["Si", 0.875, 0.875, 0.2914], ["Si", 0.0, 0.0, 0.2498], ["Si", 0.25, 0.25, 0.2498], ["Si", 0.0, 0.5, 0.2498], ["Si", 0.25, 0.75, 0.2498], ["Si", 0.5, 0.0, 0.2498], ["Si", 0.75, 0.25, 0.2498], ["Si", 0.5, 0.5, 0.2498], ["Si", 0.75, 0.75, 0.2498], ["Si", 0.125, 0.375, 0.2082], ["Si", 0.375, 0.125, 0.2082], ["Si", 0.125, 0.875, 0.2082], ["Si", 0.375, 0.625, 0.2082], ["Si", 0.625, 0.375, 0.2082], ["Si", 0.875, 0.125, 0.2082], ["Si", 0.625, 0.875, 0.2082], ["Si", 0.875, 0.625, 0.2082], ["Si", 0.0, 0.25, 0.1665], ["Si", 0.25, 0.0, 0.1665], ["Si", 0.0, 0.75, 0.1665], ["Si", 0.25, 0.5, 0.1665], ["Si", 0.5, 0.25, 0.1665], ["Si", 0.75, 0.0, 0.1665], ["Si", 0.5, 0.75, 0.1665], ["Si", 0.75, 0.5, 0.1665], ["Si", 0.125, 0.125, 0.1249], ["Si", 0.375, 0.375, 0.1249], ["Si", 0.125, 0.625, 0.1249], ["Si", 0.375, 0.875, 0.1249], ["Si", 0.625, 0.125, 0.1249], ["Si", 0.875, 0.375, 0.1249], ["Si", 0.625, 0.625, 0.1249], ["Si", 0.875, 0.875, 0.1249], ["Si", 0.01, 0.9961, 0.0837], ["Si", 0.247, 0.2494, 0.0804], ["Si", 0.0019, 0.4993, 0.0809], ["Si", 0.2584, 0.7412, 0.0834], ["Si", 0.5083, 0.9929, 0.0829], ["Si", 0.7469, 0.2523, 0.0839], ["Si", 0.5053, 0.498, 0.0829], ["Si", 0.7514, 0.7459, 0.0808], ["Si", 0.1326, 0.386, 0.0358], ["Si", 0.3779, 0.1121, 0.0432], ["Si", 0.1407, 0.8683, 0.0423], ["Si", 0.3834, 0.6195, 0.0401], ["Si", 0.6234, 0.372, 0.0393], ["Si", 0.8841, 0.1321, 0.0471], ["Si", 0.6304, 0.8713, 0.0372], ["Si", 0.8725, 0.6171, 0.0368], ["Si", 0.9779, 0.2719, 0.0008], ["Si", 0.2903, 0.963, 0.9985], ["Si", 0.9933, 0.7685, 0.0028], ["Si", 0.292, 0.4843, 0.9905], ["Si", 0.4699, 0.2575, 0.0015], ["Si", 0.79, 0.9897, 0.0047], ["Si", 0.4924, 0.7516, 0.9939], ["Si", 0.7642, 0.4717, 0.9921], ["N", 0.4399, 0.6516, 0.7281], ["Si", 0.4339, 0.1704, 0.8383], ["Si", 0.414, 0.7999, 0.7084], ["N", 0.7308, 0.9814, 0.6574], ["O", 0.4618, 0.1664, 0.746], ["N", 0.5794, 0.8101, 0.6048], ["Si", 0.0532, 0.9571, 0.8609], ["Si", 0.7815, 0.4303, 0.7571], ["N", 0.5496, 0.5485, 0.6077], ["O", 0.1768, 0.1973, 0.9037], ["O", 0.6957, 0.6632, 0.6608], ["N", 0.6726, 0.8777, 0.5203], ["N", 0.5425, 0.2004, 0.959], ["Si", 0.3597, 0.0558, 0.7369], ["O", 0.1954, 0.9067, 0.8612], ["Si", 0.772, 0.1547, 0.7504], ["Si", 0.6274, 0.9458, 0.6165], ["Si", 0.5512, 0.2748, 0.559], ["Si", 0.4143, 0.9645, 0.6572], ["O", 0.9281, 0.8863, 0.8442], ["O", 0.2442, 0.6285, 0.5892], ["N", 0.6791, 0.5778, 0.8832], ["N", 0.2351, 0.3684, 0.5635], ["N", 0.6521, 0.8163, 0.8561], ["Si", 0.7024, 0.0306, 0.5366], ["Si", 0.5348, 0.3031, 0.9178], ["O", 0.5659, 0.5325, 0.5248], ["Si", 0.3859, 0.6466, 0.821], ["Si", 0.4441, 0.4654, 0.5036], ["N", 0.6931, 0.2939, 0.7508], ["O", 0.6219, 0.0207, 0.9021], ["O", 0.1042, 0.0251, 0.6718], ["O", 0.0398, 0.7541, 0.9541], ["O", 0.6118, 0.3665, 0.6572], ["Si", 0.0522, 0.5605, 0.4769], ["O", 0.2004, 0.6415, 0.6665], ["O", 0.0715, 0.4504, 0.6631], ["Si", 0.0022, 0.2675, 0.7345], ["O", 0.8068, 0.0548, 0.5009], ["Si", 0.3695, 0.5259, 0.9096], ["O", 0.3248, 0.5424, 0.5167], ["Si", 0.4426, 0.0538, 0.5647], ["Si", 0.0618, 0.8214, 0.4837], ["N", 0.2829, 0.2216, 0.8296], ["O", 0.0254, 0.1847, 0.9634], ["Si", 0.3021, 0.269, 0.5252], ["N", 0.9082, 0.8042, 0.5108], ["N", 0.9868, 0.9392, 0.4566], ["Si", 0.2122, 0.4965, 0.6729], ["O", 0.7486, 0.8083, 0.7204], ["N", 0.0888, 0.6889, 0.4484], ["O", 0.1219, 0.2396, 0.7051], ["Si", 0.9473, 0.1673, 0.8182], ["N", 0.6139, 0.6568, 0.4203], ["O", 0.6909, 0.0389, 0.7371], ["Si", 0.1694, 0.1608, 0.8006], ["Si", 0.2321, 0.7338, 0.6286], ["N", 0.7402, 0.012, 0.585], ["O", 0.8702, 0.3639, 0.9815], ["Si", 0.1145, 0.1008, 0.9355], ["Si", 0.8175, 0.0673, 0.625], ["N", 0.3515, 0.3432, 0.9867], ["Si", 0.6386, 0.6795, 0.6156], ["O", 0.2783, 0.4245, 0.8859], ["N", 0.2441, 0.2716, 0.4779], ["Si", 0.5618, 0.579, 0.7567], ["Si", 0.8154, 0.7992, 0.8619], ["N", 0.124, 0.8318, 0.612], ["N", 0.4553, 0.2976, 0.6008], ["O", 0.8379, 0.3467, 0.4322], ["O", 0.7899, 0.4595, 0.8071], ["O", 0.9064, 0.6237, 0.6923], ["O", 0.8986, 0.2013, 0.8642], ["N", 0.0835, 0.5451, 0.5245], ["N", 0.542, 0.6354, 0.805], ["O", 0.4316, 0.9223, 0.5422], ["Si", 0.8227, 0.3077, 0.8863], ["O", 0.8403, 0.8113, 0.9108], ["Si", 0.3512, 0.5235, 0.7477], ["O", 0.2233, 0.0313, 0.9602], ["O", 0.7178, 0.6589, 0.4897], ["N", 0.3304, 0.4279, 0.6461], ["O", 0.2383, 0.4739, 0.7215], ["N", 0.8998, 0.892, 0.9871], ["Si", 0.5372, 0.2873, 0.7642], ["O", 0.8391, 0.4401, 0.644], ["O", 0.7614, 0.8656, 0.4416], ["O", 0.3634, 0.9042, 0.7431], ["Si", 0.3392, 0.8959, 0.8505], ["N", 0.2072, 0.8613, 0.4935], ["O", 0.3925, 0.862, 0.9813], ["O", 0.2979, 0.5612, 0.7929], ["N", 0.4483, 0.0123, 0.8368], ["N", 0.8842, 0.4409, 0.8839], ["O", 0.8008, 0.2131, 0.6322], ["N", 0.7374, 0.6445, 0.5712], ["O", 0.2114, 0.2103, 0.6299], ["N", 0.3402, 0.8202, 0.6589], ["Si", 0.5227, 0.8765, 0.5058], ["O", 0.7624, 0.0685, 0.9627], ["N", 0.4672, 0.7409, 0.4886], ["Si", 0.5799, 0.6657, 0.8557], ["Si", 0.0667, 0.9512, 0.6315], ["Si", 0.767, 0.6688, 0.7034], ["Si", 0.6769, 0.9318, 0.7028], ["Si", 0.6451, 0.5163, 0.5669], ["N", 0.4823, 0.0281, 0.6153], ["O", 0.3401, 0.7875, 0.8165], ["Si", 0.8464, 0.9207, 0.4796], ["N", 0.493, 0.5044, 0.4567], ["O", 0.5716, 0.6788, 0.9569], ["N", 0.4323, 0.2349, 0.8862], ["N", 0.4817, 0.4339, 0.7534], ["O", 0.8535, 0.6698, 0.8399], ["Si", 0.5764, 0.6369, 0.4727], ["N", 0.528, 0.9014, 0.6909], ["Si", 0.9346, 0.4797, 0.6809], ["O", 0.8967, 0.1639, 0.7227], ["N", 0.7076, 0.5619, 0.7377], ["N", 0.6896, 0.2581, 0.9054], ["O", 0.8212, 0.1258, 0.7965], ["Si", 0.2157, 0.5281, 0.5517], ["Si", 0.734, 0.3446, 0.6281], ["N", 0.0658, 0.0709, 0.8269], ["Si", 0.2808, 0.2775, 0.8799], ["N", 0.5732, 0.1243, 0.5427], ["O", 0.3227, 0.1383, 0.552], ["N", 0.5103, 0.4536, 0.9256], ["N", 0.0251, 0.9864, 0.9122], ["N", 0.3331, 0.0774, 0.6855], ["N", 0.2936, 0.5788, 0.9505], ["Si", 0.8068, 0.5325, 0.8532], ["O", 0.9589, 0.0334, 0.6135], ["N", 0.0432, 0.2525, 0.785], ["Si", 0.6322, 0.5525, 0.9347], ["N", 0.684, 0.3621, 0.5747], ["Si", 0.2981, 0.3166, 0.6085], ["O", 0.1236, 0.1208, 0.4227], ["Si", 0.4892, 0.4217, 0.6324], ["Si", 0.551, 0.9312, 0.8715], ["Si", 0.6583, 0.1262, 0.9347], ["O", 0.4281, 0.8615, 0.8899], ["Si", 0.3386, 0.8311, 0.4688], ["N", 0.9169, 0.4034, 0.7275], ["Si", 0.1948, 0.1446, 0.6744], ["Si", 0.951, 0.8688, 0.9381], ["N", 0.634, 0.1448, 0.4317], ["N", 0.4264, 0.6217, 0.8707], ["Si", 0.7682, 0.74, 0.5291], ["N", 0.4573, 0.9546, 0.4625], ["O", 0.5356, 0.2489, 0.8127], ["O", 0.2374, 0.0922, 0.763], ["N", 0.4545, 0.3215, 0.5196]]}, "structure_after_r2scan": {"lattice_angstrom": [[10.88, 0.0, 0.0], [0.0, 10.88, 0.0], [0.0, 0.0, 32.664]], "sites_fractional": [["Si", 0.0277, 0.0125, 0.4154], ["Si", 0.2209, 0.2332, 0.4323], ["Si", 0.9433, 0.4567, 0.4242], ["Si", 0.2211, 0.738, 0.4207], ["Si", 0.5273, 0.0401, 0.4273], ["Si", 0.7382, 0.2446, 0.4141], ["Si", 0.5208, 0.5349, 0.4092], ["Si", 0.7215, 0.7627, 0.4105], ["Si", 0.1143, 0.372, 0.3814], ["Si", 0.3752, 0.133, 0.3804], ["Si", 0.1303, 0.8714, 0.3721], ["Si", 0.3544, 0.6246, 0.3739], ["Si", 0.6229, 0.3793, 0.3711], ["Si", 0.8756, 0.1185, 0.3751], ["Si", 0.6047, 0.8951, 0.3703], ["Si", 0.8709, 0.6253, 0.379], ["Si", 0.9999, 0.2479, 0.3349], ["Si", 0.2568, 0.004, 0.3347], ["Si", 0.9979, 0.7457, 0.3344], ["Si", 0.2391, 0.4915, 0.3344], ["Si", 0.4964, 0.2487, 0.3339], ["Si", 0.749, 0.0022, 0.3323], ["Si", 0.4892, 0.7501, 0.3336], ["Si", 0.7531, 0.5042, 0.333], ["Si", 0.125, 0.125, 0.2914], ["Si", 0.375, 0.375, 0.2914], ["Si", 0.125, 0.625, 0.2914], ["Si", 0.375, 0.875, 0.2914], ["Si", 0.625, 0.125, 0.2914], ["Si", 0.875, 0.375, 0.2914], ["Si", 0.625, 0.625, 0.2914], ["Si", 0.875, 0.875, 0.2914], ["Si", 0.0, 0.0, 0.2498], ["Si", 0.25, 0.25, 0.2498], ["Si", 0.0, 0.5, 0.2498], ["Si", 0.25, 0.75, 0.2498], ["Si", 0.5, 0.0, 0.2498], ["Si", 0.75, 0.25, 0.2498], ["Si", 0.5, 0.5, 0.2498], ["Si", 0.75, 0.75, 0.2498], ["Si", 0.125, 0.375, 0.2082], ["Si", 0.375, 0.125, 0.2082], ["Si", 0.125, 0.875, 0.2082], ["Si", 0.375, 0.625, 0.2082], ["Si", 0.625, 0.375, 0.2082], ["Si", 0.875, 0.125, 0.2082], ["Si", 0.625, 0.875, 0.2082], ["Si", 0.875, 0.625, 0.2082], ["Si", 0.0, 0.25, 0.1665], ["Si", 0.25, 0.0, 0.1665], ["Si", 0.0, 0.75, 0.1665], ["Si", 0.25, 0.5, 0.1665], ["Si", 0.5, 0.25, 0.1665], ["Si", 0.75, 0.0, 0.1665], ["Si", 0.5, 0.75, 0.1665], ["Si", 0.75, 0.5, 0.1665], ["Si", 0.125, 0.125, 0.1249], ["Si", 0.375, 0.375, 0.1249], ["Si", 0.125, 0.625, 0.1249], ["Si", 0.375, 0.875, 0.1249], ["Si", 0.625, 0.125, 0.1249], ["Si", 0.875, 0.375, 0.1249], ["Si", 0.625, 0.625, 0.1249], ["Si", 0.875, 0.875, 0.1249], ["Si", 0.0102, 0.9965, 0.0844], ["Si", 0.2495, 0.2464, 0.0817], ["Si", 0.0033, 0.4992, 0.081], ["Si", 0.2565, 0.7436, 0.0842], ["Si", 0.5092, 0.9915, 0.0835], ["Si", 0.748, 0.2516, 0.0848], ["Si", 0.5045, 0.4967, 0.0829], ["Si", 0.752, 0.7453, 0.0812], ["Si", 0.1344, 0.3791, 0.0378], ["Si", 0.377, 0.1092, 0.0444], ["Si", 0.139, 0.8696, 0.0431], ["Si", 0.3858, 0.6264, 0.042], ["Si", 0.6279, 0.3733, 0.0406], ["Si", 0.8849, 0.1324, 0.0484], ["Si", 0.6326, 0.8726, 0.0379], ["Si", 0.8732, 0.617, 0.0375], ["Si", 0.9775, 0.2706, 0.0019], ["Si", 0.2882, 0.9626, 0.9998], ["Si", 0.9917, 0.7695, 0.0044], ["Si", 0.2913, 0.4898, 0.9933], ["Si", 0.4765, 0.2554, 0.0047], ["Si", 0.79, 0.9919, 0.0061], ["Si", 0.4945, 0.755, 0.9954], ["Si", 0.7655, 0.4727, 0.993], ["N", 0.439, 0.6478, 0.7293], ["Si", 0.4327, 0.1681, 0.8393], ["Si", 0.4136, 0.7955, 0.7089], ["N", 0.7307, 0.9826, 0.6594], ["O", 0.4604, 0.1628, 0.7489], ["N", 0.5857, 0.8109, 0.6063], ["Si", 0.054, 0.9545, 0.8626], ["Si", 0.781, 0.4268, 0.7583], ["N", 0.5487, 0.5481, 0.6085], ["O", 0.1752, 0.1978, 0.9054], ["O", 0.6934, 0.6591, 0.6625], ["N", 0.6748, 0.8766, 0.5231], ["N", 0.5392, 0.201, 0.9605], ["Si", 0.36, 0.0519, 0.7385], ["O", 0.1973, 0.908, 0.8654], ["Si", 0.7705, 0.1505, 0.7514], ["Si", 0.6297, 0.9491, 0.6183], ["Si", 0.5516, 0.274, 0.5602], ["Si", 0.4135, 0.9615, 0.6584], ["O", 0.9298, 0.8821, 0.8466], ["O", 0.2411, 0.6234, 0.5918], ["N", 0.6763, 0.5735, 0.8847], ["N", 0.2342, 0.3655, 0.5653], ["N", 0.6529, 0.8136, 0.8583], ["Si", 0.7041, 0.0304, 0.5382], ["Si", 0.5336, 0.3018, 0.9183], ["O", 0.5672, 0.5315, 0.525], ["Si", 0.3845, 0.645, 0.8218], ["Si", 0.4421, 0.4635, 0.5047], ["N", 0.6927, 0.2899, 0.7527], ["O", 0.6181, 0.0147, 0.9058], ["O", 0.1097, 0.0182, 0.6738], ["O", 0.039, 0.7538, 0.9562], ["O", 0.6125, 0.3675, 0.6583], ["Si", 0.0538, 0.5584, 0.4779], ["O", 0.201, 0.6383, 0.6693], ["O", 0.0719, 0.4462, 0.6649], ["Si", 0.0008, 0.2633, 0.735], ["O", 0.8087, 0.0535, 0.5026], ["Si", 0.3679, 0.5239, 0.9103], ["O", 0.3251, 0.5411, 0.5194], ["Si", 0.4433, 0.053, 0.5659], ["Si", 0.064, 0.8198, 0.4859], ["N", 0.2811, 0.2187, 0.8308], ["O", 0.0251, 0.1822, 0.9653], ["Si", 0.3016, 0.2679, 0.5272], ["N", 0.9114, 0.8035, 0.5129], ["N", 0.9909, 0.9389, 0.4587], ["Si", 0.2125, 0.4926, 0.6744], ["O", 0.7488, 0.8051, 0.7216], ["N", 0.0922, 0.6888, 0.4507], ["O", 0.1221, 0.2342, 0.7065], ["Si", 0.9464, 0.1626, 0.8188], ["N", 0.6145, 0.6559, 0.4233], ["O", 0.6885, 0.0339, 0.7392], ["Si", 0.1679, 0.1569, 0.8014], ["Si", 0.2282, 0.7297, 0.6307], ["N", 0.7415, 0.0155, 0.5868], ["O", 0.8719, 0.365, 0.9835], ["Si", 0.1134, 0.0997, 0.9363], ["Si", 0.8182, 0.0694, 0.6273], ["N", 0.3629, 0.3571, 0.0002], ["Si", 0.6401, 0.6764, 0.6171], ["O", 0.2737, 0.4221, 0.8887], ["N", 0.2439, 0.2719, 0.4796], ["Si", 0.5615, 0.5769, 0.758], ["Si", 0.8155, 0.7959, 0.8637], ["N", 0.1157, 0.8234, 0.6144], ["N", 0.4562, 0.295, 0.6023], ["O", 0.8394, 0.3479, 0.4347], ["O", 0.7881, 0.4558, 0.8087], ["O", 0.907, 0.6212, 0.6941], ["O", 0.8967, 0.1979, 0.8648], ["N", 0.0832, 0.5436, 0.5256], ["N", 0.5407, 0.6369, 0.8061], ["O", 0.4327, 0.9208, 0.5441], ["Si", 0.8202, 0.3045, 0.8863], ["O", 0.8395, 0.8081, 0.9128], ["Si", 0.3509, 0.5199, 0.7489], ["O", 0.2237, 0.0344, 0.9619], ["O", 0.7202, 0.6584, 0.4916], ["N", 0.331, 0.4239, 0.6479], ["O", 0.2382, 0.4684, 0.7231], ["N", 0.8989, 0.893, 0.9888], ["Si", 0.5371, 0.2844, 0.766], ["O", 0.8393, 0.4412, 0.645], ["O", 0.7633, 0.8654, 0.4442], ["O", 0.3683, 0.9003, 0.7444], ["Si", 0.3391, 0.8929, 0.8525], ["N", 0.2109, 0.8574, 0.4962], ["O", 0.3915, 0.8624, 0.9832], ["O", 0.2972, 0.5582, 0.7942], ["N", 0.4477, 0.0099, 0.8394], ["N", 0.8827, 0.4376, 0.886], ["O", 0.801, 0.2145, 0.6348], ["N", 0.7366, 0.6443, 0.5727], ["O", 0.2134, 0.2054, 0.6312], ["N", 0.3387, 0.8173, 0.6599], ["Si", 0.5253, 0.8742, 0.5084], ["O", 0.7601, 0.0738, 0.9651], ["N", 0.4692, 0.7397, 0.4912], ["Si", 0.5795, 0.663, 0.8566], ["Si", 0.0655, 0.9463, 0.634], ["Si", 0.7673, 0.6652, 0.7047], ["Si", 0.6769, 0.9284, 0.7042], ["Si", 0.6445, 0.5153, 0.5677], ["N", 0.4826, 0.0256, 0.6166], ["O", 0.334, 0.7845, 0.8187], ["Si", 0.8506, 0.9202, 0.4815], ["N", 0.4896, 0.5039, 0.4582], ["O", 0.5671, 0.6781, 0.9584], ["N", 0.4294, 0.2343, 0.8873], ["N", 0.4819, 0.4315, 0.7557], ["O", 0.8533, 0.6656, 0.8425], ["Si", 0.5772, 0.6331, 0.4759], ["N", 0.5292, 0.895, 0.6911], ["Si", 0.9349, 0.4773, 0.6821], ["O", 0.8953, 0.1594, 0.7237], ["N", 0.7078, 0.5594, 0.7394], ["N", 0.6875, 0.2553, 0.9066], ["O", 0.8203, 0.1203, 0.7975], ["Si", 0.2138, 0.5254, 0.5535], ["Si", 0.7347, 0.3457, 0.629], ["N", 0.0658, 0.0682, 0.8288], ["Si", 0.2785, 0.276, 0.8804], ["N", 0.5739, 0.1229, 0.544], ["O", 0.3231, 0.1365, 0.5534], ["N", 0.506, 0.451, 0.9286], ["N", 0.0236, 0.9858, 0.914], ["N", 0.3356, 0.0753, 0.6873], ["N", 0.2908, 0.5757, 0.9518], ["Si", 0.8058, 0.528, 0.8547], ["O", 0.9594, 0.0335, 0.6175], ["N", 0.0419, 0.247, 0.7856], ["Si", 0.6292, 0.5512, 0.9358], ["N", 0.6836, 0.3619, 0.576], ["Si", 0.2984, 0.3133, 0.6101], ["O", 0.1267, 0.1198, 0.4244], ["Si", 0.4893, 0.4199, 0.6335], ["Si", 0.551, 0.928, 0.873], ["Si", 0.6551, 0.1251, 0.9361], ["O", 0.4295, 0.8555, 0.8913], ["Si", 0.3415, 0.8271, 0.4708], ["N", 0.9164, 0.4, 0.7287], ["Si", 0.1967, 0.1407, 0.6757], ["Si", 0.9498, 0.8678, 0.9395], ["N", 0.6368, 0.1453, 0.4337], ["N", 0.4258, 0.6168, 0.8715], ["Si", 0.7711, 0.7397, 0.5305], ["N", 0.4609, 0.9517, 0.4644], ["O", 0.5363, 0.247, 0.8149], ["O", 0.2376, 0.0844, 0.7651], ["N", 0.4536, 0.3208, 0.5215]]}, "definitions": "The barrier for holes is the channel's valence edge less the insulator's, and that for electrons is the insulator's conduction edge less the channel's. By our own rule, the glass's valence edge passes over one filled level for every 20 anions, which in oxides usually puts it 0.2 to 0.7 eV under the highest, and with nitrogen can put it further. Its conduction edge passes over up to as many empty levels that are spread over fewer than ten atoms.", "notes_on_the_results": {"why_null": "Most of this design's stacks have no gap, so charge can cross their interfaces and pin the line-up. The mean barriers are left null, as are those of each stack with no gap."}, "run_times": ["r²SCAN and HSE06 on the channel's crystal in our DFT code (8 atoms): 26 s on 16 vCPUs (Intel Xeon).", "melt, quench and vibrations of the glass with PET-MAD, 6 runs (125 atoms): 1,807 to 3,124 s each on 4 vCPUs (AMD EPYC).", "r²SCAN relaxation of the glass in our DFT code, 5 runs (125 atoms): 89 to 434 s each on 16 vCPUs (AMD EPYC).", "levels of the glass in our DFT code, once with HSE06 and twice with dielectric-dependent PBE0, 5 runs (125 atoms): 281 to 481 s each on 16 vCPUs (AMD EPYC, Intel Xeon).", "r²SCAN relaxation of the glass in our DFT code, with no result: 279 s on 16 vCPUs (AMD EPYC).", "melt and quench of the insulator on the channel with PET-MAD, 10 runs (241 atoms): 1,400 to 1,699 s each on 16 vCPUs (AMD EPYC, Intel Xeon).", "r²SCAN relaxation of the stack in our DFT code, 10 runs (241 atoms): 78 to 253 s each on 16 vCPUs (AMD EPYC, Intel Xeon)."]}